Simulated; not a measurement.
{"formula": "SrSe2O5", "space_group": "P-1", "property": "effective masses", "method": {"name": "r²SCAN without spin–orbit coupling or phonons, as the bare bands' conductivity masses, averaged over each edge's carriers at 300 K", "program": "The DFT code and BoltzTraP2 26.3.1"}, "notes": ["A carrier's mass is the harmonic mean over directions.", "The distance to the next band is the least at one k-point, among the states within 0.1 eV of the edge.", "A density-of-states mass gives the effective density of states at 300 K, and can lie under the conductivity mass where a band isn't parabolic.", "Coordinates of k are in the reciprocal axes of the conventional cell.", "The remaining notes are on the crystal's structure and ground state.", "The gap in r²SCAN is typically 20 to 30% too narrow, by our tests."], "caution": "Some of these results are doubtful; see the notes after them.", "structure": {"cell": {"a": 6.932, "b": 6.993, "c": 10.909, "alpha": 85.22, "beta": 81.45, "gamma": 79.67}, "sites": [["Sr", "2i", 0.1838, 0.1081, 0.2567], ["Sr", "2i", 0.3058, 0.142, 0.6079], ["Se", "2i", 0.0826, 0.6645, 0.1211], ["Se", "2i", 0.1987, 0.6607, 0.4589], ["Se", "2i", 0.3743, 0.2306, 0.9331], ["Se", "2i", 0.3822, 0.6654, 0.714], ["O", "2i", 0.0321, 0.2754, 0.4726], ["O", "2i", 0.038, 0.7887, 0.2513], ["O", "2i", 0.1629, 0.402, 0.877], ["O", "2i", 0.1852, 0.8385, 0.7339], ["O", "2i", 0.1973, 0.4472, 0.1645], ["O", "2i", 0.2598, 0.0683, 0.0199], ["O", "2i", 0.2928, 0.8673, 0.4459], ["O", "2i", 0.3163, 0.528, 0.5956], ["O", "2i", 0.4495, 0.212, 0.3691], ["O", "2i", 0.4696, 0.1297, 0.7991]], "relaxed_in": "r²SCAN", "starting_structure": "a calculated one from the Materials Project"}, "values": {"electron_mass_mₑ": 3.6, "electron_masses_by_direction_mₑ": {"at 28° from a": 2.0, "at 4° from [10−1]": 4.1, "at 5° from b": 12}, "electron_density_of_states_mass_mₑ": 5.4, "effective_density_of_conduction_states_at_300_K_per_cm3": 3.2e+20, "conduction_bottom_at": "near k = (0.03, 0.26, −0.36)", "distance_to_the_next_conduction_band_eV": 0.02, "hole_mass_mₑ": 7.0, "hole_masses_by_direction_mₑ": {"at 30° from [011]": 4.1, "at 12° from [1−11]": 9.1, "at 20° from [11−1]": 13}, "hole_density_of_states_mass_mₑ": 6.0, "effective_density_of_valence_states_at_300_K_per_cm3": 3.7e+20, "valence_top_at": "zone-boundary point k = (0, 0.5, 0.5)", "distance_to_the_next_valence_band_eV": 0.02}, "ground_state": {"method": "r²SCAN", "program": "dft", "energy_above_hull_meV_per_atom": 0, "magnetic_order": "none"}, "notes_on_the_results": {"notes": ["HSE06 puts the conduction bottom at zone-boundary point k = (0, 0, 0.5), so the electrons' masses may differ from these."], "on_the_method": {"known_error": "We have no test on bands as narrow as its electrons' and holes', whose masses depend strongly on the functional, and whose real carriers often hop as small polarons."}}, "run_times": {"this_property": ["r²SCAN single point with band energies, 6 runs (32 atoms, 24 k-points): from 9 s (bands at 1 k-point) to 57 s (bands at 320 k-points) on 16 vCPUs (AMD EPYC), summing to 3.8 min.", "BoltzTraP2, band interpolation and Boltzmann transport (32 atoms, 7 bands, 562 irreducible k-points): 9 s on 4 vCPUs (AMD EPYC).", "Together these used 61 vCPU-minutes."]}}